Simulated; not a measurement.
{"material": "amorphous SiO₂/largely crystalline HfO₂ with an oxide layer of 75% Zr and 25% Nb", "family": "dipole layers between amorphous silica and largely crystalline hafnia", "design": {"dopant": "Nb", "codopant": "Zr", "share": 75}, "added_cations_1e14_per_cm2": {"Nb": 1.81, "Zr": 5.44}, "method": "Learned potentials made this structure. NEP89 quenched the two films, and PET-MAD relaxed them, and then, with every mass set to 25 u, melted the middle of the stack at 5000 K, held it at 3200 K for 4.5 ps, cooled it to 1400 K in 9 ps and then to 100 K, and relaxed it. r²SCAN at 500 eV (PAW, Γ point, dipole correction) then relaxed it for up to 12 steps, towards 0.12 eV/Å. Atoms tagged 0 stayed where the potentials put them, and those tagged 2 moved as one body. The undoped stacks' and crystalline oxides' values were calculated beforehand in the DFT code, with the same PAW files. A threshold shift is the vacuum step of a blank, which is the same stack with a layer of HfO₂, less this stack's.", "check_against_measurements": "This method missed its check: for six elements, differences between mean shifts were 0.32 V off, where 0.25 was allowed and predicting no change gives 0.44. That supports a large change's direction, and not its size. The other quantities are unchecked. No measured shift was compared for Nb. No measured shift was compared for Zr.", "limits": "There is no silicon channel, gate metal or fixed charge, and the layer was put at the interface by hand. The potentials have no explicit long-range electrostatics. PET-MAD's energies favour large dipoles more than r²SCAN's do, so it probably exaggerates differences between layers. The slab's free faces can set its gap. The melt's height is fixed by an assumed volume for each oxide, which the added thickness mostly repeats.", "note": "This is one small glass. Its step scatters from glass to glass by 0.6 to 1.2 V, depending on the layer, so only the mean of many is a prediction. A state's shares are as the DFT code divides it among the atoms, and another division would give other shares.", "zero_of_the_shifts": "The blank only adds HfO₂ to HfO₂, which should shift nothing, yet its vacuum step lies 0.26 ± 0.05 V from that of the stack with no layer, for an unknown cause. So the zero of these shifts is unsure by about that much, and those from the blank were mostly more negative than the measured ones. This layer's mean shift is negative from the blank and positive from the stack with no layer, so the calculation doesn't show which way it moves a threshold.", "threshold_shift_of_all_cells_V": {"mean": -0.087, "standard_error": 0.065, "cells": 128, "mean_from_the_stack_with_no_layer": 0.178}, "r2SCAN": {"vacuum_step_hafnia_less_silica_eV": -1.964, "slab_gap_eV": 3.463, "highest_filled_state_shares": {"O": 0.94, "Si": 0.01, "Hf": 0.03, "Zr": 0.02, "Nb": 0.01}, "lowest_empty_state_shares": {"O": 0.31, "Si": 0.01, "Hf": 0.03, "Zr": 0.02, "Nb": 0.63}, "threshold_shift_V": 0.988, "largest_force_left_eV_per_angstrom": 0.101, "dopants": {"Nb": {"effective_coordination_number": 4.32, "oxygen_bond_angstrom": 1.901, "share_of_its_oxygens_on_Si": 0.6, "share_of_its_oxygens_on_Hf": 0.2}, "Zr": {"effective_coordination_number": 5.35, "oxygen_bond_angstrom": 2.093, "share_of_its_oxygens_on_Si": 0.22, "share_of_its_oxygens_on_Hf": 0.63}}, "Si_O_Si_bridges": 42, "oxygens_on_one_Si": 12, "O_O_bonds": 0}, "structure_from_the_learned_potentials": {"cell_angstrom": [10.5, 10.5, 30.0], "elements": "O O O O O O Si O Si Si Si O O O O O Si Si Si O O O O O O Si Si Si O O O Si O O O O Si O O O O Si O O O O Si Si O O Si Si O O Si O O O O O Si Si Si Si O O O Si O O O Si O O Hf O O Hf O Hf O O O Hf O Hf O O O O Hf O Hf Hf Hf Hf O O O O O O Hf O O O Hf O Hf O O O O Hf O O Hf Hf O O O Hf O O Hf O Hf O O O Hf Hf O O O Hf Hf O O O O Hf O O O Zr O O Zr O Zr Zr O O Zr O Zr Nb O O O O O Nb O O O O O", "tags": "1011100110110100010100100110001000010111100100001000111100111110010101012111221222212211122121112112112221111211222212122112211221112212211122211111111111111111111111111", "positions_angstrom": [[8.148, 2.528, 10.32], [5.072, 6.774, 6.754], [3.337, 6.195, 11.133], [9.59, 3.597, 12.361], [1.531, 7.274, 12.789], [7.881, 7.636, 6.417], [1.552, 8.604, 6.76], [5.333, 9.08, 10.409], [4.0, 5.199, 10.061], [4.148, 9.952, 6.592], [6.082, 0.69, 15.151], [5.595, 5.446, 10.188], [2.979, 3.093, 6.661], [3.235, 3.783, 10.372], [3.766, 5.393, 8.484], [9.77, 1.144, 8.849], [4.413, 2.364, 6.893], [4.309, 2.597, 14.087], [8.202, 1.289, 9.253], [7.334, 7.584, 10.953], [1.189, 4.68, 8.243], [5.832, 3.13, 6.585], [1.375, 2.081, 11.411], [2.469, 7.542, 7.624], [9.342, 5.638, 5.696], [2.071, 7.199, 11.277], [2.516, 3.188, 11.69], [9.357, 4.074, 6.143], [6.7, 7.83, 8.609], [0.802, 9.751, 7.623], [0.982, 6.67, 10.17], [0.252, 5.694, 9.104], [4.373, 0.968, 6.045], [9.897, 6.681, 8.104], [2.63, 5.498, 6.161], [7.739, 4.985, 11.396], [3.447, 0.871, 9.046], [7.586, 0.014, 14.958], [0.55, 10.255, 10.46], [4.676, 3.985, 14.788], [6.96, 6.458, 15.261], [7.42, 2.819, 6.865], [1.883, 1.278, 8.863], [6.451, 4.752, 17.244], [0.444, 3.66, 6.055], [4.423, 2.023, 8.481], [1.805, 4.212, 6.786], [0.62, 0.262, 8.862], [5.724, 1.754, 14.003], [3.784, 10.035, 8.185], [9.432, 7.019, 6.564], [6.34, 7.835, 7.031], [3.788, 2.765, 12.58], [9.842, 4.642, 9.94], [6.83, 8.785, 9.936], [2.729, 8.612, 10.792], [8.34, 2.939, 5.457], [7.462, 1.465, 7.798], [4.316, 9.524, 12.75], [3.714, 0.54, 10.6], [6.616, 6.126, 11.269], [8.824, 3.912, 10.939], [4.0, 9.534, 11.166], [3.541, 6.37, 7.209], [8.438, 3.956, 7.541], [7.626, 10.257, 9.774], [2.795, 9.296, 5.887], [0.27, 4.11, 13.329], [5.598, 9.187, 6.467], [4.932, 10.096, 15.296], [0.24, 7.899, 6.02], [0.768, 0.615, 11.852], [7.816, 3.064, 22.525], [3.833, 3.026, 18.914], [2.389, 6.508, 20.274], [9.023, 1.322, 20.82], [7.816, 10.065, 22.526], [3.977, 1.31, 23.022], [8.809, 10.278, 18.792], [1.312, 6.559, 24.118], [7.86, 1.312, 24.482], [10.344, 6.561, 22.724], [10.343, 3.061, 22.726], [7.626, 2.957, 20.468], [2.607, 4.81, 24.494], [1.312, 3.059, 24.118], [8.986, 6.547, 18.856], [3.716, 1.282, 20.893], [3.23, 1.61, 14.816], [7.859, 4.811, 24.481], [6.567, 3.058, 24.112], [3.693, 8.301, 20.803], [9.23, 4.81, 23.01], [2.5, 3.044, 20.439], [5.289, 5.843, 14.446], [7.684, 10.071, 20.489], [0.166, 1.309, 24.538], [3.761, 4.808, 20.837], [3.882, 6.546, 18.876], [5.42, 1.308, 24.543], [1.247, 8.23, 20.164], [1.908, 0.03, 12.835], [1.313, 10.058, 24.118], [0.165, 4.811, 24.54], [2.566, 6.563, 22.536], [3.796, 10.059, 18.892], [10.16, 4.802, 19.094], [6.323, 2.828, 18.836], [5.011, 1.275, 19.318], [10.342, 10.059, 22.727], [6.414, 1.289, 20.809], [1.267, 1.441, 20.094], [5.09, 10.059, 22.73], [6.566, 6.558, 24.111], [2.607, 1.313, 24.495], [5.419, 8.308, 24.543], [5.076, 8.326, 19.123], [9.23, 1.31, 23.01], [0.108, 5.349, 14.363], [2.565, 3.064, 22.535], [7.817, 6.563, 22.525], [7.706, 6.667, 20.471], [6.324, 10.21, 18.854], [2.607, 8.312, 24.492], [3.979, 8.309, 23.021], [8.9, 8.346, 20.9], [0.115, 8.066, 18.193], [5.419, 4.809, 24.543], [7.859, 8.311, 24.48], [9.474, 1.088, 16.654], [2.266, 9.976, 20.216], [10.278, 1.222, 18.67], [0.165, 8.308, 24.54], [5.09, 3.059, 22.73], [9.008, 4.793, 20.817], [6.567, 10.058, 24.112], [9.23, 8.309, 23.01], [1.023, 6.258, 18.697], [6.496, 4.75, 20.568], [6.412, 8.368, 20.616], [5.091, 6.558, 22.729], [3.977, 4.809, 23.022], [2.565, 10.065, 22.536], [9.377, 4.82, 16.946], [8.853, 2.997, 18.781], [7.57, 3.147, 17.024], [0.785, 7.615, 16.476], [8.843, 8.346, 17.009], [7.495, 6.723, 17.081], [5.786, 6.221, 12.635], [5.155, 4.783, 19.099], [1.73, 6.974, 14.817], [6.262, 8.38, 17.228], [3.685, 6.798, 14.865], [9.215, 1.372, 14.622], [0.705, 3.136, 17.852], [7.617, 9.926, 17.148], [0.485, 4.094, 16.159], [2.231, 9.055, 15.046], [8.122, 2.907, 15.107], [0.366, 2.897, 14.545], [6.367, 6.592, 18.899], [0.906, 10.03, 18.481], [3.246, 10.225, 14.188], [9.951, 0.768, 12.82], [1.67, 4.304, 12.549], [1.208, 4.569, 20.421], [1.916, 5.113, 16.15], [6.386, 1.355, 16.665]]}, "structure_after_r2SCAN": {"cell_angstrom": [10.5, 10.5, 30.0], "elements": "O O O O O O Si O Si Si Si O O O O O Si Si Si O O O O O O Si Si Si O O O Si O O O O Si O O O O Si O O O O Si Si O O Si Si O O Si O O O O O Si Si Si Si O O O Si O O O Si O O Hf O O Hf O Hf O O O Hf O Hf O O O O Hf O Hf Hf Hf Hf O O O O O O Hf O O O Hf O Hf O O O O Hf O O Hf Hf O O O Hf O O Hf O Hf O O O Hf Hf O O O Hf Hf O O O O Hf O O O Zr O O Zr O Zr Zr O O Zr O Zr Nb O O O O O Nb O O O O O", "tags": "1011100110110100010100100110001000010111100100001000111100111110010101012111221222212211122121112112112221111211222212122112211221112212211122211111111111111111111111111", "positions_angstrom": [[8.148, 2.533, 10.31], [5.072, 6.774, 6.754], [3.384, 6.13, 11.107], [9.689, 3.554, 12.301], [1.615, 7.162, 12.793], [7.881, 7.636, 6.417], [1.552, 8.604, 6.76], [5.373, 9.05, 10.407], [4.064, 5.149, 10.04], [4.148, 9.952, 6.592], [6.186, 0.445, 15.066], [5.664, 5.402, 10.145], [2.979, 3.093, 6.661], [3.348, 3.714, 10.38], [3.766, 5.393, 8.484], [9.77, 1.144, 8.849], [4.413, 2.364, 6.893], [4.417, 2.411, 14.031], [8.202, 1.289, 9.253], [7.402, 7.556, 10.916], [1.189, 4.68, 8.243], [5.832, 3.13, 6.585], [1.444, 1.996, 11.39], [2.469, 7.542, 7.624], [9.342, 5.638, 5.696], [2.123, 7.132, 11.269], [2.617, 3.069, 11.669], [9.357, 4.074, 6.143], [6.7, 7.83, 8.609], [0.802, 9.751, 7.623], [1.006, 6.634, 10.18], [0.252, 5.694, 9.104], [4.373, 0.968, 6.045], [9.897, 6.681, 8.104], [2.63, 5.498, 6.161], [7.763, 4.95, 11.471], [3.447, 0.871, 9.046], [7.681, -0.263, 14.862], [0.605, 10.186, 10.422], [4.796, 3.841, 14.626], [7.131, 6.125, 15.108], [7.42, 2.819, 6.865], [1.883, 1.278, 8.863], [6.665, 4.387, 17.112], [0.444, 3.66, 6.055], [4.423, 2.023, 8.481], [1.805, 4.212, 6.786], [0.62, 0.262, 8.862], [5.808, 1.534, 13.95], [3.784, 10.035, 8.185], [9.432, 7.019, 6.564], [6.34, 7.835, 7.031], [3.858, 2.529, 12.535], [9.811, 4.659, 9.917], [6.87, 8.772, 9.932], [2.764, 8.554, 10.792], [8.34, 2.939, 5.457], [7.462, 1.465, 7.798], [4.353, 9.469, 12.725], [3.725, 0.495, 10.587], [6.668, 6.107, 11.231], [8.846, 3.901, 10.939], [4.028, 9.488, 11.145], [3.541, 6.37, 7.209], [8.438, 3.956, 7.541], [7.648, 10.251, 9.775], [2.795, 9.296, 5.887], [0.377, 3.964, 13.293], [5.598, 9.187, 6.467], [5.014, 9.878, 15.245], [0.24, 7.899, 6.02], [0.843, 0.527, 11.814], [8.038, 2.674, 22.352], [4.011, 2.652, 18.725], [2.577, 6.144, 20.134], [9.238, 0.926, 20.628], [8.037, 9.675, 22.352], [4.199, 0.92, 22.849], [8.939, 9.923, 18.59], [1.534, 6.17, 23.944], [8.081, 0.922, 24.309], [10.566, 6.172, 22.55], [10.565, 2.671, 22.552], [7.797, 2.588, 20.32], [2.828, 4.42, 24.32], [1.534, 2.67, 23.945], [9.122, 6.146, 18.702], [3.926, 0.916, 20.712], [3.346, 1.479, 14.846], [8.081, 4.422, 24.307], [6.788, 2.669, 23.939], [3.903, 7.914, 20.647], [9.451, 4.421, 22.837], [2.691, 2.676, 20.259], [5.389, 5.702, 14.337], [7.854, 9.678, 20.31], [0.388, 0.92, 24.365], [3.975, 4.423, 20.671], [4.031, 6.167, 18.708], [5.642, 0.919, 24.37], [1.449, 7.885, 20.068], [1.924, -0.055, 12.866], [1.534, 9.669, 23.945], [0.387, 4.421, 24.366], [2.788, 6.173, 22.363], [3.946, 9.685, 18.725], [10.356, 4.438, 18.986], [6.501, 2.484, 18.707], [5.197, 0.906, 19.118], [10.564, 9.67, 22.554], [6.611, 0.897, 20.623], [1.452, 1.084, 19.985], [5.312, 9.67, 22.557], [6.788, 6.169, 23.938], [2.829, 0.923, 24.321], [5.641, 7.919, 24.37], [5.224, 7.94, 18.958], [9.451, 0.92, 22.837], [0.252, 5.146, 14.386], [2.786, 2.674, 22.362], [8.039, 6.174, 22.352], [7.864, 6.283, 20.31], [6.462, 9.804, 18.688], [2.829, 7.922, 24.319], [4.201, 7.92, 22.847], [9.106, 7.967, 20.698], [0.215, 7.742, 18.174], [5.641, 4.42, 24.37], [8.08, 7.921, 24.306], [9.637, 0.947, 16.559], [2.446, 9.638, 20.07], [10.407, 0.881, 18.606], [0.387, 7.919, 24.367], [5.312, 2.67, 22.557], [9.202, 4.418, 20.684], [6.788, 9.669, 23.939], [9.452, 7.92, 22.836], [1.155, 5.94, 18.625], [6.693, 4.384, 20.422], [6.597, 7.99, 20.446], [5.313, 6.169, 22.555], [4.199, 4.42, 22.848], [2.786, 9.676, 22.363], [9.563, 4.421, 16.829], [9.038, 2.655, 18.681], [7.791, 2.789, 16.914], [0.936, 7.353, 16.47], [8.96, 7.984, 16.89], [7.661, 6.329, 16.933], [5.787, 6.269, 12.56], [5.341, 4.406, 18.945], [1.862, 6.778, 14.8], [6.38, 7.978, 17.043], [3.817, 6.646, 14.892], [9.327, 1.117, 14.533], [0.942, 2.834, 17.809], [7.691, 9.515, 16.974], [0.723, 3.76, 16.091], [2.302, 8.894, 15.044], [8.186, 2.606, 14.952], [0.479, 2.68, 14.427], [6.51, 6.22, 18.754], [1.027, 9.687, 18.413], [3.298, 10.087, 14.193], [9.97, 0.659, 12.686], [1.804, 4.183, 12.557], [1.414, 4.211, 20.305], [2.106, 4.838, 16.074], [6.514, 1.056, 16.594]]}, "run_times": ["melt and quench of 2 cells with the learned potential PET-MAD, 64 runs (169 atoms): 2,537 to 5,374 s each on 4 vCPUs (AMD EPYC, Intel Xeon).", "r²SCAN relaxation, 128 runs (169 atoms): 93 to 1,081 s each on 16 vCPUs (AMD EPYC, Intel Xeon).", "HSE06 single point, 4 runs (169 atoms): 486 to 819 s each on 16 vCPUs (AMD EPYC, Intel Xeon)."]}